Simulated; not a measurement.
{"title": "A matched pair for the selective deposition of Ru: Ru(dmbd)(CO)₃, with butanal as the inhibitor, on Ru(0001) and on Si₃N₄", "precursor": "Ru(dmbd)(CO)₃ [tricarbonyl(2,3-dimethylbutadiene)ruthenium]", "inhibitor": "butanal", "co-reactant": "H₂ [hydrogen]", "series": ["Selective deposition: Ru(dmbd)(CO)₃ [tricarbonyl(2,3-dimethylbutadiene)ruthenium], after each inhibitor, on two surfaces. The first is bare Ru(0001), and the second is amorphous Si₃N₄ with 4.3 NH₂ and 4.3 NH per nm²"], "method": "Plane-wave PAW DFT, on periodic slabs. Learned potentials quenched any glass and proposed the poses and paths, and r²SCAN+rVV10 refined the lowest, so it gives the structures, bond lengths and charges. The other functionals' energies are single points on those structures, with hybrids only where the slab has a gap. A lower pose or path may exist, and only a few sorts of first reaction were searched. On a layer those were up to three sorts at what is left of the surface, and one attack on the inhibitor.", "known_errors": "Such calculations failed our test of whether they predict a measured selectivity. A kinetic rule, which we fixed beforehand, turned their energies into a call of growth on one surface, on the other, or with no selectivity. It was right for 22 of 50 published cases (44%), where always saying “no selectivity” is right for 25. Of the 25 selective cases it got 6 and had 3 backwards, and it called 9 of the other 25 selective. Where all the functionals agreed it was right for 19 of 38. On 24 further cases it got 11, as does that same guess. This tests the slabs, the energies and that rule together, and says nothing of any one energy's accuracy. The simpler comparisons of rates that are given here weren't tested themselves, and neither they nor the methods' agreement should be read as a forecast of whether or where a film grows. Each surface is one small, ideal patch, which is taken to stay as it is. A rate is that of the most reactive site that was found, however scarce, so a face with few such sites can seem as reactive as one with many. Steps, grain boundaries, dirt, later reactions, the precursor's decomposition in the gas and the growth of nuclei are left out, so a ratio of first steps' rates isn't a film's selectivity. This method's transition states missed our check against measurements: r²SCAN+rVV10 put 18 of 19, mostly of small molecules on silicon and metals, lower against the gas than experiments do, and was off by 0.38 eV on average (76% of their mean size, or 3.7 decades in a rate at 250 °C), and rev-vdW-DF2 by 0.30 eV (59%). A second check judged r²SCAN+rVV10's mean errors by pass marks that we fixed beforehand. Its measurements are mostly of small molecules, and its desorptions mostly of weakly bound ones, near 200 K. The 55 free-energy barriers to desorption from metals were 22% off, mostly too high, which passes, but is no better than guessing one value for all (rev-vdW-DF2 was 30% off, mostly too low, and misses). Without Au and Ag r²SCAN+rVV10's error is 32%, which would miss. The 31 on bare oxides and graphite were 18% off, which passes (rev-vdW-DF2 was 29% off, and misses). The 20 prefactors of desorption were 1.5 decades off, mostly too high, which only just passes, but is no better than guessing one value for all. The 16 free-energy barriers to a first reaction on metals were 26% off, mostly too low, which misses (rev-vdW-DF2 was 26% off, mostly too low, and misses). The 14 free-energy barriers to a layer's decomposition on metals were 51% off, mostly too high, which misses, and is no better than guessing one value for all (rev-vdW-DF2 was 50% off, and misses). The worst was four times too high, in a perfect layer that left its fragments no free site, and 3 more layers gave no value. The 10 chances that a precursor reacts at a collision were 4.2 decades off, too high in 8, which misses, and is no better than guessing one value for all (rev-vdW-DF2 was 4.0 decades off, too high in 8, and misses). About half of those references are our estimates from the dose that saturates a face, whereas the calculation is for its best site. The 12 chances that H₂ or CH₄ reacts at a collision with a metal were 1.6 decades off, too high in 12, which passes (rev-vdW-DF2 was 1.0 decades off, too high in 10, and passes). The 43 full layers' densities were 27% off, which misses. On metals the outcome was right for 42 of 43 molecules that react on heating, and 18 of 27 that leave whole, which misses. Another 5 of its slowest cases hadn't ended. No rate was checked for a precursor of Mo, Ru or Hf, on a native oxide, or for any precursor on a layer. The Si₃N₄ slab isn't in its lowest form. The values here count from the slab as it was prepared, unless they say otherwise.", "definitions": "Energies are electronic ones, in eV, with no zero-point term. A binding energy, a top and a reaction energy count from the surface and the molecule apart, and are negative where they lie lower. A reaction's top is its highest saddle, or what stands in for one, and its products may lie higher still. Its barrier is that top above the whole molecule's bound state, as it's given. No barrier was searched between that state and the gas or a path's start, so the desorption barrier is taken as the binding's size. A reaction's values are those of the site where its path was followed, and its product may lie lower at another. A table of the fastest reaction's rates takes each method's own fastest at each temperature. But on a layer each reaction's way in from the gas was followed too, and gives the top where it's the harder step. A layer's loss counts from the intact layer, with any co-reactant apart. It's that of one of the better-held molecules, so a weaker one may go sooner, and the last ones later. A method that has no value for it is given r²SCAN+rVV10's in the fates. Those and the uptakes are a freshly dosed layer's, before any co-reactant. A star marks what is bound to the surface, and ·H a molecule or ligand that has taken up a hydrogen.", "rates": {"about": "Rates are by transition-state theory, from each named method's energies on r²SCAN+rVV10's structures, with a value for each temperature. The spread is the range of the methods' logarithms. rev-vdW-DF2 and optB88-vdW are close kin, so their agreement shows little. Gases are ideal, with their translation, rigid rotation, symmetry number and spin. Calculated vibrations are r²SCAN+rVV10's harmonic ones, of the whole molecule and of the surface's light atoms that it engages. A small imaginary one counts as real, and any under 50 cm⁻¹ is raised to that. Estimated vibrations come from a rule of ours, which turns a gas's rigid motions into soft vibrations and is fitted to calculated ones, so their prefactors are only typical ones. On 919 calculated states, most of them outside that fit, it misses the free energy's thermal part by 12% on average (about 13-fold in a rate at 280 °C), and by far more with bulky ligands, so it's shifted to match a like calculated state where there is one. For a bulky precursor that is bonded or reacting on an insulator's layer, that shift instead comes from fits of ours to how tightly its structure is held, made on about 4,000 calculated states. With each face left out in turn, they miss those states' thermal part by 5% on average (about threefold in a rate at 250 °C). They're less sure in the most crowded states, and at a top that is no saddle. On a conductor's layer the same fits are used, and are less sure, since they were made on insulators. They're corrected there by half of their mean miss on the clean face, for that precursor or else for others. Every site is taken to cover 0.2 nm², to match the calculated one, to ignore its neighbours and to trap each molecule that strikes it while it's empty. Desorption follows from that by detailed balance. “At once” marks a constant over kT/h, about 10¹³ s⁻¹, where this theory fails and no spread is given. A reaction's rate is how fast an unreacted site is converted for good, if that were its only reaction. A product can fall back until its by-product leaves, or until a further step uses it up, which is assumed to take a second. Only the time that a site spends unreacted is counted, unless a reaction's note says otherwise, so a rate can exceed that step's. A reaction with no barrier, whose product lies below the bound molecule, is taken straight from the gas, with no wait as that molecule, so its rate is an upper limit. A layer's group that leaves as a molecule counts as lost only once it's in the gas. An H atom that splits off an arriving molecule on a metal is assumed not to return. The rate includes the wait for a molecule, so it can't exceed the collisions, and methods that all reach that limit may still differ on the barrier. Tunnelling, other conformers and a weakly bound molecule's free gliding are left out, so the spread isn't the whole error. These are single steps on an ideal face, and not rates of growth.", "celsius": [150, 250, 350], "pressures_Pa": {"precursor": 10, "inhibitor": 100, "co-reactant": 100}}, "surfaces": {"Ru(0001)": {"is": "bare Ru(0001)", "work_function_eV": {"r²SCAN+rVV10": 5.15}}, "Si₃N₄": {"is": "amorphous Si₃N₄ with 4.3 NH₂ and 4.3 NH per nm²", "note": "This is one patch of 1.2 nm² of one glass, whose sites differ from each other and from other patches'. Its top has tetrahedra that share an edge, which may be unusually reactive.", "slab's_band_edges_from_the_vacuum_eV": {"r²SCAN+rVV10": {"highest_filled": -4.53, "lowest_empty": -0.76}, "HSE06-D3(BJ)": {"highest_filled": -5.15, "lowest_empty": -0.75}}}}, "precursor_on_the_clean_surfaces": {"Ru(0001)": {"cell": "1.01 nm², 64 atoms before the gas, 3×3 k-points and 540 eV", "whole_molecule": {"held_by": "9 bonds between its C and the face's Ru, 3 bonds between its O and the face's Ru and 3 bonds between its Ru and the face's Ru", "shortest_distances_Å": {"its C to the face's Ru": 2.13, "its O to the face's Ru": 2.13, "its Ru to the face's Ru": 2.76}, "its_most_stretched_bond": "C–O, by 9%", "bader_charge_of_the_bound_molecule_e": -1.48, "binding_energy_eV": {"r²SCAN+rVV10": -4.14, "rev-vdW-DF2": -3.49, "optB88-vdW": -3.22, "spread": "0.92 eV (22%)"}, "vibrations": "calculated", "desorption": {"log10_prefactor_per_second_at_250_C": 20.8, "log10_rate_constant_per_second": {"r²SCAN+rVV10": [-28.4, -19.0, -12.6], "rev-vdW-DF2": [-20.7, -12.7, -7.4], "optB88-vdW": [-17.4, -10.1, -5.1], "spread": [11.0, 8.9, 7.5]}}}, "fastest_reaction_by_r²SCAN+rVV10_at_250_C": {"equation": "Ru(dmbd)(CO)₃ → Ru(dmbd)(CO)₂* + CO*", "doubts": ["Some of these results are doubtful; see the notes after them."], "sort": "scission of its Ru–CO bond", "bader_charge_of_the_gas's_atoms_at_its_end_e": -1.04, "vibrations": "calculated", "notes_on_the_results": {"doubts": ["No barrier was found on the path to its product, so its rate is an upper limit.", "Its reaction energy is that of a lower form of the product, to which no way was calculated."]}}, "other_reactions": [{"equation": "Ru(dmbd)(CO)₃ → C₉H₉O₃Ru* + H*, by C–H scission", "doubts": ["Some of these results are doubtful; see the notes after them."], "notes_on_the_results": {"doubts": ["In its product's settled form a further bond (Ru–C) is 43% longer than in the gas, and so has all but parted.", "Its reaction energy is that of a lower form of the product, to which no way was calculated."]}}]}, "Si₃N₄": {"cell": "1.16 nm², 105 atoms before the gas, 1×1 k-points and 540 eV", "doubts": ["Some of these results are doubtful; see the notes after them."], "whole_molecule": {"held_by": "no bond or hydrogen bond, going by distances", "shortest_distances_Å": {"its C to the face's H": 2.4}, "bader_charge_of_the_bound_molecule_e": -0.02, "binding_energy_eV": {"r²SCAN+rVV10": -0.78, "rev-vdW-DF2": -0.67, "optB88-vdW": -0.92, "HSE06-D3(BJ)": -0.88, "ωB97M-V": -0.84, "spread": "0.25 eV (32%)"}, "vibrations": "calculated", "desorption": {"log10_prefactor_per_second_at_250_C": 17.9, "log10_rate_constant_per_second": {"r²SCAN+rVV10": [9.8, 11.4, 12.4], "rev-vdW-DF2": [11.2, 12.5, "at once"], "optB88-vdW": [8.2, 10.1, 11.3], "HSE06-D3(BJ)": [8.6, 10.4, 11.6], "ωB97M-V": [9.1, 10.8, 11.9], "spread": [3.0, 2.4, null]}}}, "fastest_reaction_by_r²SCAN+rVV10_at_250_C": {"equation": "Ru(dmbd)(CO)₃ → Ru(dmbd)(CO)₂* + CO", "sort": "loss of its CO to the gas", "lengths_at_its_top_Å": {"Ru–C, parting": 1.86, "Ru–N, forming": 2.95}, "reaction_energy_with_the_by_product_in_the_gas_eV": {"r²SCAN+rVV10": 0.2, "rev-vdW-DF2": 0.27, "optB88-vdW": 0.02, "HSE06-D3(BJ)": 0.03, "ωB97M-V": -0.07, "spread": "0.34 eV (170%)"}, "desorption_barrier_of_the_by_product_eV": {"r²SCAN+rVV10": 0.16, "rev-vdW-DF2": 0.13, "optB88-vdW": 0.21, "HSE06-D3(BJ)": 0.18, "ωB97M-V": 0.16, "spread": "0.08 eV (50%)"}, "vibrations": "calculated", "log10_prefactor_per_second_at_250_C": 13.6}, "other_reactions": [{"equation": "Ru(dmbd)(CO)₃ → RuC₉H₁₀O₃(NH₂)*, with what it took from the face in brackets"}, {"equation": "N–H* + Ru(dmbd)(CO)₃ → N–Ru(CO)₃(dmbd·H)*", "notes_on_the_results": {"doubts": ["At 250 °C its product mostly falls back.", "A path with a saddle 0.88 eV lower was passed over, for its poorer product or its other stages."]}}], "notes_on_the_results": {"doubts": ["D3's coefficients for Ru switch near these structures, by a step of about 0.09 eV for each such atom, so HSE06-D3(BJ)'s values are less sure."]}}}, "inhibitor_on_the_clean_surfaces": {"Ru(0001)": {"cell": "1.01 nm², 64 atoms before the gas, 3×3 k-points and 540 eV", "whole_molecule": {"held_by": "2 bonds between its C and the face's Ru, 2 bonds between its O and the face's Ru and 1 bond between its H and the face's Ru", "shortest_distances_Å": {"its C to the face's Ru": 2.16, "its O to the face's Ru": 2.12, "its H to the face's Ru": 1.82}, "its_most_stretched_bond": "C–O, by 12%", "bader_charge_of_the_bound_molecule_e": -0.56, "binding_energy_eV": {"r²SCAN+rVV10": -1.67, "rev-vdW-DF2": -1.35, "optB88-vdW": -1.28, "spread": "0.39 eV (23%)"}, "vibrations": "calculated", "desorption": {"log10_prefactor_per_second_at_250_C": 18.3, "log10_rate_constant_per_second": {"r²SCAN+rVV10": [-1.5, 2.3, 4.8], "rev-vdW-DF2": [2.2, 5.3, 7.4], "optB88-vdW": [3.1, 6.0, 8.0], "spread": [4.6, 3.7, 3.2]}}}, "fastest_reaction_by_r²SCAN+rVV10_at_250_C": {"equation": "butanal → C₄H₇O* + H*, by C–H scission", "doubts": ["Some of these results are doubtful; see the notes after them."], "sort": "scission of one of its C–H bonds", "lengths_at_its_top_Å": {"C–H, parting": 1.49}, "bader_charge_of_the_gas's_atoms_at_its_end_e": -0.89, "vibrations": "calculated", "log10_prefactor_per_second_at_250_C": 13.0, "notes_on_the_results": {"doubts": ["Its reaction energy is that of a lower form of the product, to which no way was calculated."]}}}, "Si₃N₄": {"cell": "1.16 nm², 105 atoms before the gas, 1×1 k-points and 540 eV", "whole_molecule": {"held_by": "1 hydrogen bond between its O and the face's H", "shortest_distances_Å": {"its O to the face's H": 2.05}, "bader_charge_of_the_bound_molecule_e": -0.04, "binding_energy_eV": {"r²SCAN+rVV10": -0.71, "rev-vdW-DF2": -0.63, "optB88-vdW": -0.8, "HSE06-D3(BJ)": -0.74, "ωB97M-V": -0.75, "spread": "0.17 eV (24%)"}, "vibrations": "calculated", "desorption": {"log10_rate_constant_per_second": {"r²SCAN+rVV10": [9.8, 11.2, 12.1], "rev-vdW-DF2": [10.9, 12.0], "optB88-vdW": [10.4, 11.4], "HSE06-D3(BJ)": [9.5, 11.0, 11.9], "ωB97M-V": [9.4, 10.9]}}}, "fastest_reaction_by_r²SCAN+rVV10_at_250_C": {"equation": "butanal → C₄H₈O*, with new covalent bonds", "sort": "a reaction in which the face's Si–N bond parts", "lengths_at_its_top_Å": {"Si–N, parting": 1.89, "O–Si, forming": 2.53, "C–N, forming": 1.55}, "bader_charge_of_the_gas's_atoms_at_its_end_e": -0.49, "vibrations": "calculated", "log10_prefactor_per_second_at_250_C": 11.2}, "other_reactions": [{"equation": "N–H* + butanal → N–(butanal·H)* (one of its paths)", "doubts": ["Some of these results are doubtful; see the notes after them."], "notes_on_the_results": {"doubts": ["At 250 °C its product mostly falls back.", "A neighbouring proton served, and at the path's end its group hasn't got the reacting group's own in return.", "Its reaction energy is that of a lower form of the product, to which no way was calculated."]}}, {"equation": "N–H* + butanal → N–(butanal·H)* (one of its paths)", "doubts": ["Some of these results are doubtful; see the notes after them."], "notes_on_the_results": {"doubts": ["Its reaction energy is that of a lower form of the product, to which no way was calculated."]}}, {"equation": "NH₂* + butanal → N=C₄H₈* + H₂O"}]}}, "inhibitor_layers": {"Ru(0001)": {"form": "a layer of C₄H₇O from butanal, held by C–Ru and O–Ru bonds (butanal → C₄H₇O* + ½ H₂)", "molecules_in_the_cell": 6, "molecules_per_nm2": 3.8, "height_Å": 4.8, "bonds_to_the_face": {"C–Ru": {"for_each_molecule": 3.0, "mean_Å": 2.32}, "O–Ru": {"for_each_molecule": 1.5, "mean_Å": 2.18}}, "share_of_the_face_hidden_from_above": 0.96, "widest_opening_from_above_Å": 0.7, "widest_opening_with_one_missing_Å": 2.8, "energy_of_adding_the_first_eV": {"r²SCAN+rVV10": -1.62, "rev-vdW-DF2": -1.35, "optB88-vdW": -1.27, "spread": "0.35 eV (22%)"}}, "Si₃N₄": {"doubts": ["Some of these results are doubtful; see the notes after them."], "height_Å": 5.4, "bonds_to_the_face": {"C–N": {"mean_Å": 1.43}, "O–Si": {"mean_Å": 1.67}}, "face's_protons_left_in_the_cell": {"N–H": 15}, "energy_of_adding_the_first_eV": {"r²SCAN+rVV10": -1.64, "rev-vdW-DF2": -1.47, "optB88-vdW": -1.55, "HSE06-D3(BJ)": -1.67, "ωB97M-V": -1.63, "spread": "0.20 eV (12%)"}, "notes_on_the_results": {"doubts": ["By r²SCAN+rVV10 this form wouldn't be taken up in 100 s at 100 Pa and then stay for a second, between 100 and 300 °C, so the layer may not form.", "The layer that we call full hides 18% of the face, not counting the face's own groups, and has an opening 9.6 Å wide. One more molecule can be added, and only our criterion on its energy stops the layer there."]}}}, "precursor_on_a_full_layer": {"Ru(0001)": {"cell": "1.57 nm², with 172 atoms in the slab and its layer, 2×2 k-points and a cutoff of 540 eV", "whole_molecule": {"held_by": "no bond or hydrogen bond, going by distances", "shortest_distances_Å": {"its H to an inhibitor's H": 2.06}, "height_of_its_Ru_above_the_undisturbed_layer's_highest_heavy_atom_Å": 2.2, "bader_charge_of_the_bound_molecule_e": -0.01, "binding_energy_eV": {"r²SCAN+rVV10": -0.61, "rev-vdW-DF2": -0.5, "optB88-vdW": -0.75, "spread": "0.25 eV (41%)"}, "vibrations": "estimated", "desorption": {"log10_rate_constant_per_second": {"r²SCAN+rVV10": [12.5, "at once", "at once"], "rev-vdW-DF2": ["at once", "at once", "at once"], "optB88-vdW": [10.8, 12.3, "at once"]}}}, "fastest_reaction_by_r²SCAN+rVV10_at_250_C": {"equation": "Ru(dmbd)(CO)₃ → Ru(dmbd)(CO)₂* + CO*", "doubts": ["Some of these results are doubtful; see the notes after them."], "sort": "scission of its Ru–CO bond", "lengths_at_its_top_Å": {"Ru–C, parting": 2.11}, "reaction_energy_eV": {"r²SCAN+rVV10": -0.85, "rev-vdW-DF2": -0.61, "optB88-vdW": -0.9, "spread": "0.29 eV (34%)"}, "vibrations": "estimated", "log10_prefactor_per_second_at_250_C": 11.0, "notes_on_the_results": {"doubts": ["Its saddle wasn't followed down to the reactants and the products.", "The search moved inhibitors by up to 2.3 Å across the face, and the energies include that. No barrier to those moves was calculated, so the layer may block more than this shows."]}}, "other_reactions": [{"equation": "Ru(dmbd)(CO)₃ → C₉H₉O₃Ru* + H*, by C–H scission", "doubts": ["Some of these results are doubtful; see the notes after them."], "r²SCAN+rVV10": {"reaction_energy_eV": 0.48}, "notes_on_the_results": {"doubts": ["Its saddle wasn't followed down to the reactants and the products.", "Its product has a RuC₉H₉O₃ with no bond to the face or the layer. Whether that would stay wasn't calculated.", "The search moved inhibitors by up to 2.1 Å across the face, and the energies include that. No barrier to those moves was calculated, so the layer may block more than this shows."]}}]}}, "precursor_on_a_layer_with_one_molecule_missing": {"Ru(0001)": {"cell": "1.57 nm², with 160 atoms in the slab and its layer, 2×2 k-points and a cutoff of 540 eV", "whole_molecule": {"held_by": "bonding of its C to the face's Ru, bonding of its O to the face's Ru, bonding of its Ru to the face's Ru and bonding of its Ru to an inhibitor's O", "shortest_distances_Å": {"its O to the face's Ru": 2.14, "its C to the face's Ru": 1.99}, "height_of_its_Ru_above_the_undisturbed_layer's_highest_heavy_atom_Å": -1.8, "bader_charge_of_the_bound_molecule_e": -1.02, "binding_energy_eV": {"r²SCAN+rVV10": -1.21, "rev-vdW-DF2": -0.7, "optB88-vdW": -0.7, "spread": "0.51 eV (42%)"}, "vibrations": "estimated", "desorption": {"log10_prefactor_per_second_at_250_C": 20.7, "log10_rate_constant_per_second": {"r²SCAN+rVV10": [6.9, 9.6, 11.3], "rev-vdW-DF2": ["at once", "at once", "at once"], "optB88-vdW": ["at once", "at once", "at once"]}}}, "fastest_reaction_by_r²SCAN+rVV10_at_250_C": {"equation": "Ru(dmbd)(CO)₃ → Ru(dmbd)(CO)₂* + CO*", "doubts": ["Some of these results are doubtful; see the notes after them."], "sort": "scission of its Ru–CO bond", "lengths_at_its_top_Å": {"Ru–C, parting": 2.62}, "vibrations": "estimated", "notes_on_the_results": {"doubts": ["Its path passes through a minimum at -3.14 eV in r²SCAN+rVV10, and its rate includes the wait there, with estimated vibrations standing in for that minimum's. At 250 °C its product mostly returns to that minimum, so that wait rests on the assumed further step, and would be shorter if that is quicker.", "Its saddle wasn't followed down to the reactants and the products.", "Its own way in had a hump, which isn't counted, since in the learned potential another pose gets to the face more easily. No path between the two was searched.", "The search moved inhibitors by up to 2.3 Å across the face, and the energies include that. No barrier to those moves was calculated, so the layer may block more than this shows."]}}, "other_reactions": [{"equation": "Ru(dmbd)(CO)₃ → C₉H₉O₃Ru* + H*, by C–H scission"}, {"equation": "[C₄H₇O]* + Ru(dmbd)(CO)₃ → [C₄H₇O]Ru(dmbd)(CO)₂* + CO, where the inhibitor's group is in square brackets", "r²SCAN+rVV10": {"reaction_energy_with_the_by_product_in_the_gas_eV": -0.97}}], "notes_on_the_results": {"doubts": ["The whole precursor binds more strongly once it has entered between the inhibitors, which is listed as a reaction."]}}, "Si₃N₄": "The cell holds one molecule, so this is the clean surface."}, "comparison": {"about": "These are calculated steps on ideal slabs, and no forecast of whether or where a film grows, even where the methods agree. A rule that we built on such steps called 22 of 50 published cases of selective deposition rightly (44%), where always saying “no selectivity” gets 25. What follows comes from the same states as the rates above. The precursor's uptake is how often an empty site gains it for at least a second. Where the bound molecule stays that long, every collision is assumed to count, less any that a calculated saddle before that state turns back. Otherwise it's the collisions times the chance of its likeliest reaction that leaves its central atom there. It has a range where a product can fall back or carry that atom off, or where the whole molecule, if it ignored its neighbours, would fill most sites but leaves within a second, as the further step that uses that state up takes a second or no time. Where r²SCAN+rVV10 has a by-product leave within that second, its calculated exit is the further step, and gives no range. By our own criterion the inhibitor stays where a lone molecule takes the layer's form within 100 s at 100 Pa, and then can't return to the gas within a second. A form that loses an H to a metal, or an acidic one to a bare metallic nitride's N or a metal's adsorbed O (whose hop to the metal is assumed), stays instead unless it's over 0.2 eV uphill in free energy, with that H adsorbed or gone as H₂ at 0.1 Pa, and always where we lack the H's energy. The layer is then taken to be complete, unless heat removes one of its molecules, or takes one over the top of a scission on a metal (other than a β hydrogen's), within a second, which may only thin it, and the precursor then has no rate. Nor has it where a form that wouldn't last crosses such a top, or loses one of two fragments other than H, sooner than it returns to the gas. Otherwise, where no form stays the surface is taken to be clean, though a few molecules may still break there, and where only another form does, whose layer wasn't calculated, the precursor has no rate. A layer is full by our own cut-off on what a further molecule gains, and a missing molecule's site is as it was before the inhibitor came. Further bonds, cross-links and reactions of a molecule's leftover ligands are left out, and only a few sorts of loss were searched. A form that has given off a by-product is assumed not to return, though on a hydroxylated oxide it might, by taking a neighbouring OH's proton.", "the_inhibitor's_fate": {"Ru(0001)": {"note": "These leave out its decomposition, which has no calculated rate.", "r²SCAN+rVV10": ["stays unless it decomposes", "stays unless it decomposes", "stays unless it decomposes"], "rev-vdW-DF2": ["stays unless it decomposes", "stays unless it decomposes", "stays unless it decomposes"], "optB88-vdW": ["stays unless it decomposes", "stays unless it decomposes", "stays unless it decomposes"]}, "Si₃N₄": {"note": "These leave out its decomposition, which has no calculated rate.", "r²SCAN+rVV10": ["reacts too slowly to stay", "reacts too slowly to stay", "reacts too slowly to stay"], "rev-vdW-DF2": ["reacts too slowly to stay", "reacts too slowly to stay", "doesn't stay"], "optB88-vdW": ["reacts too slowly to stay", "reacts too slowly to stay", "doesn't stay"], "HSE06-D3(BJ)": ["reacts too slowly to stay", "reacts too slowly to stay", "stays"], "ωB97M-V": ["reacts too slowly to stay", "reacts too slowly to stay", "reacts too slowly to stay"]}}, "log10_of_the_precursor's_uptake_on_Ru(0001)_over_that_on_Si₃N₄": {"without the inhibitor": {"rev-vdW-DF2": [17.5, 15.0, 13.3], "optB88-vdW": [14.2, 12.3, 11.0]}}, "at_250_C": {"the inhibitor": "By r²SCAN+rVV10, on Ru(0001) the inhibitor stays unless it decomposes, and on Si₃N₄ it reacts too slowly to stay. On Ru(0001) no rate is given for the layer's loss by heat or H₂. On Si₃N₄ the inhibitor would react in about 10^2.4 s, so a longer dose or a slightly lower barrier would leave some of it. The film's own surface is like Ru(0001), so in this model further doses of the inhibitor would fare on the film as they do there.", "without the inhibitor": "By r²SCAN+rVV10, on Ru(0001) the precursor binds by 4.1 eV and stays, and is assumed to be taken up at every collision, which is an upper limit, as any barrier on its way in is left out. On Si₃N₄ the precursor is taken up by reacting (Ru(dmbd)(CO)₃ → Ru(dmbd)(CO)₂* + CO), at under 10^-10 s⁻¹. Its calculated uptake is at least tenfold faster on Ru(0001) by all 3 methods."}}, "run_times": {"about": "Measured hours of all the calculations that this pair draws on, most of which other records share. A card is a GPU.", "programs": ["dft", "dft", "PET-MAD-S 1.6.0", "simple-dftd3 1.7"], "r²SCAN+rVV10": {"core_hours": 2191.54, "card_hours": 0.61}, "rev-vdW-DF2": {"core_hours": 405.62}, "optB88-vdW": {"core_hours": 299.87}, "HSE06-D3(BJ)": {"core_hours": 16.33, "card_hours": 0.17}, "ωB97M-V": {"core_hours": 70.81, "card_hours": 0.31}, "searches, and other runs": {"core_hours": 735.69, "card_hours": 0.4}}}